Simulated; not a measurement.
{"formula": "CeNiC2", "space_group": "Amm2", "property": "cell", "units": {"volume": "Å³ per atom", "a": "Å", "b": "Å", "c": "Å"}, "notes": ["A calculated cell leaves out zero-point and thermal expansion, unless its method names them.", "The starting structure is a calculated one from the Materials Project, with 4 atoms in the primitive cell.", "Each ground state has the lowest of a few collinear magnetic orders, which needn't be the real crystal's.", "A method without structure_from relaxed the crystal itself. Its time sums all of its runs on this crystal, with any search of magnetic orders. A method with structure_from starts from that ground state, whose runs its time leaves out, and so does one with relaxed_again_from, which then relaxes the crystal by its own method. Runs on elements and free atoms, which many crystals share, are mostly left out too. Machines differ, so like runs' times can differ severalfold. K-points are counted before symmetry."], "calculated": {"the local density approximation": [{"method": "LDA", "program": "our DFT code", "values": {"volume": 12.28, "a": 3.759, "b": 4.466, "c": 5.851}, "magnetic_order": "none", "vCPU_hours": 0.87, "longest_run": "Our DFT code, LDA relaxation (4 atoms, 800 k-points, spin-polarised, 7 steps): 2.0 min on 4 vCPUs (AMD EPYC)"}], "GGAs": [{"method": "AM05", "program": "VASP 6.6.1", "values": {"volume": 12.49, "a": 3.769, "b": 4.497, "c": 5.897}, "magnetic_order": "none"}, {"method": "BLYP", "program": "our DFT code", "values": {"volume": 13.92, "a": 3.94, "b": 4.585, "c": 6.163}, "magnetic_order": "antiferromagnetic", "vCPU_hours": 4.1, "longest_run": "Our DFT code, BLYP single point (16 atoms, 144 k-points, spin-polarised, light settings): 2.9 min on 4 vCPUs (Intel Xeon)"}, {"method": "PBE", "program": "our DFT code", "values": {"volume": 13.07, "a": 3.837, "b": 4.54, "c": 6.004}, "magnetic_order": "antiferromagnetic, undecided", "vCPU_hours": 2.4, "longest_run": "Our DFT code, PBE relaxation (4 atoms, 4,536 k-points, spin-polarised, 5 steps): 2.3 min on 16 vCPUs (Intel Xeon)"}, {"method": "PBEsol", "program": "our DFT code", "values": {"volume": 12.55, "a": 3.776, "b": 4.499, "c": 5.907}, "magnetic_order": "none", "vCPU_hours": 1.2, "longest_run": "Our DFT code, PBEsol relaxation (4 atoms, 4,050 k-points, 6 steps): 2.4 min on 16 vCPUs (Intel Xeon)"}, {"method": "revPBE", "program": "our DFT code", "values": {"volume": 13.32, "a": 3.859, "b": 4.561, "c": 6.053}, "magnetic_order": "antiferromagnetic", "vCPU_hours": 2.7, "longest_run": "Our DFT code, revPBE single point (16 atoms, 160 k-points, spin-polarised, light settings): 3.2 min on 4 vCPUs (AMD EPYC)"}, {"method": "RPBE", "program": "our DFT code", "values": {"volume": 13.41, "a": 3.869, "b": 4.569, "c": 6.07}, "magnetic_order": "antiferromagnetic", "vCPU_hours": 2.5, "longest_run": "Our DFT code, RPBE relaxation (4 atoms, 4,032 k-points, spin-polarised, 7 steps): 2.8 min on 16 vCPUs (Intel Xeon)"}, {"method": "PBEsol, at 300 K with vibrations, on the crystal relaxed again in that", "program": "Our DFT code; the learned potential PET-OMat", "relaxed_again_from": "r²SCAN", "calculation": "quasi-harmonic phonons", "notes": ["Learned potentials only chose its wavevectors and screened its stability."], "values": {"volume": 12.64}, "details": {"volume": "and 12.55 without them"}, "vCPU_hours": 11, "longest_run": "Our DFT code, PBEsol single point (8 atoms, 1,008 k-points, spin-polarised): 74 s on 4 vCPUs (AMD EPYC)"}], "GGAs with dispersion forces": [{"method": "BEEF-vdW", "program": "VASP 6.6.1", "values": {"volume": 13.51, "a": 3.868, "b": 4.561, "c": 6.125}, "magnetic_order": "antiferromagnetic"}, {"method": "PBE+D3", "program": "our DFT code", "values": {"volume": 12.7, "a": 3.779, "b": 4.512, "c": 5.958}, "magnetic_order": "antiferromagnetic, undecided", "vCPU_hours": 3.5, "longest_run": "Our DFT code, PBE+D3 relaxation (4 atoms, 4,050 k-points, spin-polarised, 7 steps): 3.0 min on 16 vCPUs (Intel Xeon)"}, {"method": "revPBE+D3", "program": "our DFT code", "values": {"volume": 12.59, "a": 3.749, "b": 4.509, "c": 5.959}, "magnetic_order": "antiferromagnetic, undecided", "vCPU_hours": 2.8, "longest_run": "Our DFT code, revPBE+D3 relaxation (4 atoms, 4,050 k-points, spin-polarised, 7 steps): 2.8 min on 16 vCPUs (Intel Xeon)"}, {"method": "vdW-DF-cx", "program": "VASP 6.6.1", "values": {"volume": 12.67, "a": 3.773, "b": 4.51, "c": 5.956}, "magnetic_order": "none, undecided"}, {"method": "vdW-DF2", "program": "VASP 6.6.1", "values": {"volume": 14.49, "a": 3.975, "b": 4.628, "c": 6.302}, "magnetic_order": "ferromagnetic, undecided"}], "meta-GGAs": [{"method": "LAK", "program": "VASP 6.6.1", "values": {"volume": 13.83, "a": 3.937, "b": 4.55, "c": 6.178}, "magnetic_order": "antiferromagnetic"}, {"method": "revTPSS", "program": "VASP 6.6.1", "values": {"volume": 12.76, "a": 3.778, "b": 4.506, "c": 5.995}, "magnetic_order": "antiferromagnetic, undecided"}, {"method": "r²SCAN", "program": "our DFT code", "values": {"volume": 13.18, "a": 3.87, "b": 4.506, "c": 6.047}, "magnetic_order": "antiferromagnetic, undecided", "vCPU_hours": 3.8, "longest_run": "Our DFT code, r²SCAN single point (8 atoms, 300 k-points, spin-polarised, light settings): 7.1 min on 4 vCPUs (Intel Xeon)"}, {"method": "r²SCAN", "program": "VASP 6.6.1", "values": {"volume": 13.18, "a": 3.872, "b": 4.504, "c": 6.047}, "magnetic_order": "antiferromagnetic, undecided"}, {"method": "r²SCAN+D3", "program": "our DFT code", "values": {"volume": 13.0, "a": 3.842, "b": 4.493, "c": 6.024}, "magnetic_order": "antiferromagnetic, undecided", "vCPU_hours": 4.4, "longest_run": "Our DFT code, r²SCAN+D3 single point (16 atoms, 160 k-points, spin-polarised, light settings): 5.6 min on 16 vCPUs (Intel Xeon)"}, {"method": "r²SCAN+D4", "program": "our DFT code", "values": {"volume": 13.06, "a": 3.85, "b": 4.498, "c": 6.032}, "magnetic_order": "antiferromagnetic, undecided", "vCPU_hours": 3.2, "longest_run": "Our DFT code, r²SCAN+D4 relaxation (4 atoms, 4,032 k-points, spin-polarised, 10 steps): 3.7 min on 16 vCPUs (AMD EPYC)"}, {"method": "r²SCAN+rVV10", "program": "our DFT code", "values": {"volume": 13.03, "a": 3.846, "b": 4.496, "c": 6.029}, "magnetic_order": "antiferromagnetic, undecided", "vCPU_hours": 3.9, "longest_run": "Our DFT code, r²SCAN+rVV10 relaxation (4 atoms, 4,032 k-points, spin-polarised, 10 steps): 3.5 min on 16 vCPUs (AMD EPYC)"}], "hybrid functionals": [{"method": "B3LYP", "program": "our DFT code", "values": {"volume": 14.01, "a": 3.95, "b": 4.568, "c": 6.212}, "magnetic_order": "ferromagnetic, undecided", "vCPU_hours": 46, "longest_run": "Our DFT code, B3LYP relaxation (8 atoms, 256 k-points, spin-polarised, 7 steps): 84 min on 16 vCPUs (Intel Xeon)"}, {"method": "HSE06", "program": "our DFT code", "values": {"volume": 13.4, "a": 3.879, "b": 4.524, "c": 6.107}, "magnetic_order": "ferromagnetic, undecided", "vCPU_hours": 52, "longest_run": "Our DFT code, HSE06 relaxation (4 atoms, 8×8×8 k-mesh, spin-polarised, 7 steps): 91 min on 16 vCPUs (Intel Xeon)"}, {"method": "HSE06+D3", "program": "our DFT code", "values": {"volume": 12.93, "a": 3.809, "b": 4.491, "c": 6.044}, "magnetic_order": "ferromagnetic, undecided", "vCPU_hours": 21, "longest_run": "Our DFT code, HSE06+D3 relaxation (4 atoms, 8×8×8 k-mesh, spin-polarised, 6 steps): 17 min on 16 vCPUs (AMD EPYC)"}, {"method": "HSEsol", "program": "our DFT code", "values": {"volume": 13.06, "a": 3.845, "b": 4.496, "c": 6.045}, "magnetic_order": "ferromagnetic, undecided", "vCPU_hours": 24, "longest_run": "Our DFT code, HSEsol relaxation (8 atoms, 256 k-points, spin-polarised, 7 steps): 26 min on 16 vCPUs (Intel Xeon)"}, {"method": "PBE0", "program": "our DFT code", "values": {"volume": 13.42, "a": 3.875, "b": 4.527, "c": 6.119}, "magnetic_order": "antiferromagnetic, undecided", "vCPU_hours": 38, "longest_run": "Our DFT code, PBE0 relaxation (8 atoms, 256 k-points, spin-polarised, 7 steps): 47 min on 16 vCPUs (AMD EPYC)"}, {"method": "r²SCAN0", "program": "our DFT code", "values": {"volume": 13.42, "a": 3.892, "b": 4.506, "c": 6.121}, "magnetic_order": "antiferromagnetic, undecided", "vCPU_hours": 43, "longest_run": "Our DFT code, r²SCAN0 relaxation (8 atoms, 256 k-points, spin-polarised, 7 steps): 57 min on 16 vCPUs (AMD EPYC)"}, {"method": "r²SCANh", "program": "our DFT code", "values": {"volume": 13.42, "a": 3.905, "b": 4.52, "c": 6.085}, "magnetic_order": "ferromagnetic, undecided", "vCPU_hours": 23, "longest_run": "Our DFT code, r²SCANh relaxation (4 atoms, 8×8×8 k-mesh, spin-polarised, 6 steps): 19 min on 16 vCPUs (AMD EPYC)"}]}, "without_a_value": [{"methods": ["SCAN in VASP"], "why": "Our set-up doesn't run it."}, {"methods": ["rev-vdW-DF2 in VASP", "optB86b-vdW in VASP", "optB88-vdW in VASP", "vdW-DF3-opt2 in VASP", "rVV10 in VASP", "MS2 in VASP"], "why": "It gave no result. The electrons settled in another state when the bands were calculated."}, {"methods": ["PBE+U in our DFT code"], "why": "Our set-up doesn't run it: PBE+U's Hubbard U and elements' energies were fitted to oxides, and don't hold in an alloy."}, {"methods": ["AFQMC on the volume, on r²SCAN in our DFT code"], "why": "Our set-up doesn't run it: As it's set up here, AFQMC walks closed shells at one k-point, so it takes only an insulator without moments, and this crystal isn't one."}]}